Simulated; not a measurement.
{"formula": "Ag2SnSe3", "space_group": "Imm2", "property": "lattice thermal conductivity", "of": {"temperature_K": 300}, "method": {"name": "harmonic phonons by finite displacements in r²SCAN+rVV10", "program": "Our DFT code for the forces and phonopy 4.13 for the interpolation, with our own scripts for the force constants and sums", "known_error": "In our tests of r²SCAN, 11 of 136 crystals with a measured structure had an imaginary mode, and in 7 crystals whose lowest mode was at 20i to 73i cm⁻¹, VASP's lay within 9 cm⁻¹ of it."}, "notes": ["The electrons are smeared by 0.15 eV, which weakens any anomaly that comes from the Fermi surface.", "In a metal an imaginary mode can depend on the functional: in our test on a compound without moments, one of about 70i cm⁻¹ in r²SCAN was a real 75 in PBEsol.", "The k-points can move a metal's low modes far: in our tests a denser mesh raised one by half in one metal, and made a large imaginary one real in another.", "Wavevectors q are in the reciprocal axes of the conventional cell.", "The values leave out spin–orbit coupling.", "The remaining notes are on the crystal's structure and ground state.", "r²SCAN+rVV10 puts Cu's and Ag's filled d levels too high, so such a compound's gap is typically 0.6 to 1.1 eV too narrow, and can close."], "caution": "The crystal's structure or ground state is in some doubt; see the notes after the results.", "values": {"conductivity_W_per_m_K": null}, "structure": {"cell": {"a": 4.216, "b": 12.638, "c": 6.156}, "sites": [["Ag", "4d", 0, 0.3357, 0], ["Sn", "2a", 0, 0, 0.0338], ["Se", "2b", 0, 0.5, 0.2707], ["Se", "4d", 0, 0.1679, 0.2512]], "relaxed_in": "r²SCAN+rVV10", "starting_structure": "a calculated one from the Open Quantum Materials Database"}, "ground_state": {"method": "r²SCAN+rVV10", "program": "our DFT code", "energy_above_hull_meV_per_atom": 34, "magnetic_order": "none"}, "notes_on_the_results": {"notes": ["No conductivity was calculated, since the Boltzmann equation needs every phonon to be real.", "There are imaginary modes at 2 of the 5 wavevectors that were calculated. The lowest calculated mode is 11i cm⁻¹ at q = (1/2, 1/2, 0). It has 70% of its kinetic energy on Ag and 30% on Se. Ag moves furthest. So the crystal, as calculated, would probably distort at 0 K, unless zero-point motion prevents it. Heat can make such a structure stable, which harmonic phonons can't show.", "The remaining notes are on the crystal's structure and ground state.", "Another structure of this formula, one built by analogy in space group Cc, lies 16 meV per atom below the crystal."]}, "run_times": {"this_property": ["Our DFT code, r²SCAN+rVV10 single point (6 atoms, 512 k-points): 41 s on 4 vCPUs (AMD EPYC).", "Our DFT code, r²SCAN+rVV10 single point, 87 runs: from 17 s (6 atoms, 512 k-points) to 3.2 min (12 atoms, 640 k-points) on 16 vCPUs, summing to 94 min.", "phonopy, phonon spectrum and thermal properties from given force constants (6 atoms): 2 s on 4 vCPUs (Intel Xeon).", "phonopy, phonon density of states from given force constants (6 atoms): 2 s on 4 vCPUs (Intel Xeon).", "Together these used 25 vCPU-hours."]}}